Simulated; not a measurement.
{"formula": "Zr5Te", "space_group": "C2/m", "property": "relaxed structure and formation energy", "method": {"name": "r²SCAN", "program": "dft", "known_error": "On alloys and other crystals with few anions or none in our tests, it missed measured formation enthalpies by 0.05 eV per atom and volumes by 1.5% on average. Its competing phases and elements may have used one too. Put on one zero, their energies agreed within 0.13 meV per atom in nine of ten, but about one magnetic run in fifty ended in another state."}, "notes": ["A learned potential took the relaxation's first steps, and DFT finished it. No distortion of lower symmetry was looked for, except any that an order of spins or orbitals brings, so the crystal may be unstable against one.", "The values with spin–orbit coupling rest on a further run, with no atom moved. All the others leave it out.", "The hull is built from a list of measured and predicted phases of these elements, in the same method. Most of those were relaxed by a learned potential and then loosely by DFT, which in a few left the potential's cell as it was.", "In our tests the cohesive energies of 22 transition metals missed by 0.4 eV per atom on average, and a compound carries its elements' errors in proportion.", "The states at the Fermi level are averaged over about 0.1 eV.", "A label such as Zr1 counts that element's sites, in the structure's order.", "The formation energy is relative to ω-Zr (lower in r²SCAN than its usual form) and trigonal Te.", "Our list of phases has no other structure of this formula, so none was compared."], "values": {"formation_energy_eV_per_atom": -0.253, "energy_above_hull_meV_per_atom": 132, "cohesive_energy_eV_per_atom": 5.37, "band_gap_eV": 0.0, "states_at_fermi_level_per_eV_per_atom": 0.93, "unenhanced_sommerfeld_coefficient_mJ_per_K2_per_mol_of_atoms": 2.2, "density_g_per_cm3": 7.06, "volume_Å3_per_atom": 22.89, "magnetic_order": "none", "formation_energy_with_spin_orbit_eV_per_atom": -0.25, "band_gap_with_spin_orbit_eV": 0.0, "states_at_fermi_level_with_spin_orbit_per_eV_per_atom": 0.93, "dimensions_of_bonding": 3, "is_polar": false, "nearest_neighbours_Å": {"Zr–Zr": 3.05, "Zr–Te": 3.1}, "neighbours": {"Zr1": "12 Zr (8 at 3.05 to 3.14 and 4 at 3.71 to 3.75 Å) and 2 Te at 3.26 Å", "Zr2": "12 Zr (8 at 3.07 to 3.28 and 4 at 3.71 to 3.75 Å) and 2 Te at 3.12 Å", "Zr3": "11 Zr (8 at 3.05 to 3.28 and 3 at 3.72 to 3.75 Å) and 2 Te at 3.10 Å [1 more Te at 3.80 Å]", "Te": "10 Zr (4 at 3.10, 4 at 3.12 and 2 at 3.26 Å)"}, "lowest_mixture_of_other_formulas": [{"formula": "Zr3Te", "space_group": "I-4", "share_of_atoms": 0.667, "formation_energy_eV_per_atom": -0.577, "structure_is_from": "the Materials Project"}, {"formula": "Zr", "share_of_atoms": 0.333}], "energy_above_that_mixture_meV_per_atom": 132}, "structure": {"cell": {"a": 11.719, "b": 3.752, "c": 6.521, "beta": 106.7}, "sites": [["Zr", "2a", 0, 0, 0], ["Zr", "4i", 0.3305, 0, 0.1665], ["Zr", "4i", 0.3384, 0, 0.6739], ["Te", "2c", 0, 0, 0.5]], "relaxed_in": "r²SCAN", "before_relaxation": {"source": "a calculated one from the Alexandria database", "space_group": "C2/m", "cell": {"a": 11.862, "b": 3.731, "c": 6.477, "beta": 106.33}, "sites": [["Zr", "2a", 0, 0, 0], ["Zr", "4i", 0.3306, 0, 0.1676], ["Zr", "4i", 0.3391, 0, 0.6739], ["Te", "2c", 0, 0, 0.5]]}}, "notes_on_the_results": {"notes": ["No lower state came from starting with parallel or opposed spins."]}, "run_times": {"relaxation_and_ground_state": ["The learned potential PET-MAD, first guess at the structure, which DFT may not use (6 atoms): 10 s on 4 vCPUs (AMD EPYC).", "r²SCAN single point, 13 runs (6 atoms): from 8 s (240 k-points, light settings) to 29 s (240 k-points, spin-polarised, light settings) on 4 vCPUs (AMD EPYC), summing to 3.8 min.", "r²SCAN single point, 4 runs (12 atoms, 120 k-points, spin-polarised, light settings): 8 to 13 s each on 16 vCPUs (AMD EPYC), summing to 44 s.", "r²SCAN relaxation, 2 runs (6 atoms): 14 s (288 k-points, 9 steps) and 15 s (756 k-points, 6 steps) on 16 vCPUs (AMD EPYC).", "r²SCAN single point with band energies (6 atoms, 392 k-points, bands at 463 k-points): 11 s on 16 vCPUs (AMD EPYC).", "r²SCAN single point with density of states (6 atoms, 196 k-points, 1,568-point k-mesh for the density of states): 10 s on 16 vCPUs (AMD EPYC).", "r²SCAN+SOC single point with density of states (6 atoms, 196 k-points, 1,568-point k-mesh for the density of states): 34 s on 16 vCPUs (AMD EPYC).", "Together these used 50 vCPU-minutes."]}}